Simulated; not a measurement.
{"material": "amorphous SiO₂/largely crystalline HfO₂ with an oxide layer of 75% Ce and 25% Gd", "family": "dipole layers between amorphous silica and largely crystalline hafnia", "design": {"dopant": "Ce", "codopant": "Gd", "share": 25}, "added_cations_1e14_per_cm2": {"Ce": 5.44, "Gd": 1.81}, "method": "Learned potentials made this structure. NEP89 quenched the two films, and PET-MAD relaxed them, and then, with every mass set to 25 u, melted the middle of the stack at 5000 K, held it at 3200 K for 4.5 ps, cooled it to 1400 K in 9 ps and then to 100 K, and relaxed it. r²SCAN in VASP at 420 eV (PAW, Γ point, dipole correction) then relaxed it for up to 12 steps, towards 0.12 eV/Å. Atoms tagged 0 stayed where the potentials put them, and those tagged 2 moved as one body. A threshold shift is the vacuum step of a blank, which is the same stack with a layer of HfO₂, less this stack's. The learned potential is poor for open 4f shells, so it melted Y in place of Gd, and only the DFT relaxation tells the two apart. There Gd is trivalent, with its 4f electrons held in the core, so their levels are left out of the gap. Our DFT code has no PAW file of Eu, Gd or Yb with 4f in the core, so VASP calculated these cells. The undoped ones are our DFT code's.", "check_against_measurements": "This method missed its check: for six elements, differences between mean shifts were 0.32 V off, where 0.25 was allowed and predicting no change gives 0.44. That supports a large change's direction, and not its size. The other quantities are unchecked. No measured shift was compared for Ce. Measured with Gd alone, in other stacks: about −0.35 V from a cap of unknown dose, though +0.11 V without the gate's silicon overlayer (Caraveo-Frescas et al., Applied Physics Letters, 2012).", "limits": "There is no silicon channel, gate metal or fixed charge, and the layer was put at the interface by hand. The potentials have no explicit long-range electrostatics. PET-MAD's energies favour large dipoles more than r²SCAN's do, so it probably exaggerates differences between layers. The slab's free faces can set its gap. The melt's height is fixed by an assumed volume for each oxide, which the added thickness mostly repeats.", "note": "This is one small glass. Its step scatters from glass to glass by 0.6 to 1.2 V, depending on the layer, so only the mean of many is a prediction. A state's shares are of its weight inside VASP's PAW spheres, and another division would give other shares.", "zero_of_the_shifts": "The blank only adds HfO₂ to HfO₂, which should shift nothing, yet its vacuum step lies 0.26 ± 0.05 V from that of the stack with no layer, for an unknown cause. So the zero of these shifts is unsure by about that much, and those from the blank were mostly more negative than the measured ones.", "threshold_shift_of_all_cells_V": {"mean": -0.508, "standard_error": 0.065, "cells": 121, "mean_from_the_stack_with_no_layer": -0.233}, "r2SCAN": {"vacuum_step_hafnia_less_silica_eV": -0.218, "slab_gap_eV": 0.917, "highest_filled_state_shares": {"O": 0.94, "Si": 0.0, "Hf": 0.06, "Gd": 0.0, "Ce": 0.0}, "lowest_empty_state_shares": {"O": 0.02, "Si": 0.0, "Hf": 0.0, "Gd": 0.0, "Ce": 0.98}, "threshold_shift_V": -1.121, "largest_force_left_eV_per_angstrom": 0.109, "dopants": {"Ce": {"effective_coordination_number": 4.4, "oxygen_bond_angstrom": 2.203, "share_of_its_oxygens_on_Si": 0.24, "share_of_its_oxygens_on_Hf": 0.76}, "Gd": {"effective_coordination_number": 5.35, "oxygen_bond_angstrom": 2.323, "share_of_its_oxygens_on_Si": 0.75, "share_of_its_oxygens_on_Hf": 0.33}}, "Si_O_Si_bridges": 42, "oxygens_on_one_Si": 12, "O_O_bonds": 0}, "structure_from_the_learned_potentials": {"cell_angstrom": [10.5, 10.5, 30.0], "elements": "O Si O O O O Si O O O Si O O O Si O O Si O Si O Si O O O Si O Si Si O Si Si O O O O Si O O O O O Si O O O O O Si Si Si Si O O O O O O O O Si O O Si Si Si O O Si O Si O Hf O O O Hf Hf Hf O O O Hf Hf O O O Hf Hf O O Hf O O O O Hf O O Hf Hf Hf O O O O O O Hf O Hf O O O O O Hf O Hf Hf O Hf O Hf O O O O O O Hf O Hf O O O O O Hf Hf O O O O Gd O O O O O O O Ce Ce Ce O O O O O O O Ce Gd O Ce Ce", "tags": "10101111011001011011101010001011110111000010000100101010010000010110110022222221112212211212111112211222112221112121212121212121221122121211121111111111111111111111111", "positions_angstrom": [[6.705, 2.37, 16.27], [9.276, 6.598, 9.015], [5.418, 9.415, 13.557], [2.996, 5.014, 5.298], [8.958, 1.801, 10.898], [9.938, 9.269, 12.664], [7.563, 2.338, 14.856], [1.585, 0.023, 13.688], [1.563, 6.036, 7.029], [9.0, 6.255, 10.578], [1.039, 9.335, 12.643], [9.256, 2.443, 7.582], [2.486, 1.594, 9.022], [6.377, 2.335, 11.078], [8.118, 1.306, 7.471], [7.128, 10.453, 11.45], [2.978, 5.943, 11.717], [5.619, 5.34, 8.569], [3.872, 0.594, 11.434], [3.296, 9.752, 10.737], [9.884, 4.034, 11.887], [3.418, 9.474, 7.552], [4.775, 4.042, 12.21], [8.483, 7.932, 8.496], [8.978, 2.99, 15.136], [4.455, 5.193, 6.001], [5.246, 6.572, 5.638], [1.819, 4.564, 6.365], [4.976, 8.111, 12.711], [4.248, 5.209, 7.659], [6.335, 3.585, 12.07], [1.761, 2.826, 9.788], [1.472, 4.58, 17.0], [6.285, 10.163, 17.498], [0.328, 7.123, 8.961], [4.14, 8.489, 11.388], [0.653, 1.142, 14.492], [2.94, 3.852, 10.199], [0.644, 3.569, 8.87], [4.739, 2.2, 7.715], [10.146, 8.079, 6.587], [4.772, 8.794, 6.976], [8.87, 5.306, 11.891], [6.522, 4.073, 8.05], [7.016, 1.912, 6.437], [3.622, 9.763, 9.155], [6.17, 6.789, 8.097], [7.318, 4.766, 11.707], [5.922, 2.996, 6.959], [5.887, 7.631, 6.723], [7.49, 1.212, 10.524], [8.675, 8.676, 7.071], [3.941, 9.192, 16.382], [8.685, 10.321, 7.12], [1.063, 2.219, 11.09], [0.257, 4.085, 6.262], [2.465, 3.141, 6.887], [8.91, 5.889, 13.377], [2.119, 8.528, 7.405], [7.323, 1.287, 8.886], [10.026, 3.853, 7.716], [3.101, 0.407, 6.819], [5.366, 3.873, 5.699], [2.547, 6.558, 13.186], [0.922, 7.451, 7.468], [10.14, 2.424, 11.803], [6.408, 7.389, 12.511], [9.201, 5.213, 8.116], [3.889, 4.824, 11.037], [5.112, 5.352, 10.091], [3.167, 1.871, 7.567], [7.318, 8.254, 6.233], [9.741, 2.488, 23.172], [8.386, 9.492, 24.633], [3.135, 5.988, 24.643], [8.385, 5.988, 24.634], [9.754, 5.987, 23.166], [7.084, 4.235, 24.272], [9.753, 9.489, 23.164], [6.709, 8.308, 19.927], [7.245, 3.837, 18.818], [4.044, 7.691, 18.897], [1.839, 7.738, 24.273], [7.09, 7.738, 24.264], [10.006, 4.423, 18.92], [8.327, 0.752, 22.683], [5.936, 2.49, 24.701], [2.284, 2.771, 17.248], [8.562, 7.545, 20.564], [3.077, 4.23, 22.692], [1.425, 0.088, 20.259], [1.831, 0.74, 24.28], [9.069, 6.965, 18.719], [9.515, 9.336, 21.021], [7.234, 5.878, 20.638], [4.234, 2.565, 21.102], [8.189, 7.03, 16.875], [0.683, 2.488, 24.702], [5.606, 4.236, 22.888], [4.526, 0.608, 16.784], [3.32, 4.267, 20.34], [4.501, 5.988, 23.17], [0.358, 4.236, 22.89], [5.946, 5.993, 24.692], [4.222, 2.802, 17.031], [7.409, 7.694, 15.058], [3.09, 7.74, 22.688], [5.605, 0.742, 22.888], [4.489, 2.49, 23.179], [4.358, 1.189, 14.858], [3.192, 0.928, 20.469], [4.239, 6.054, 21.076], [5.947, 9.487, 24.694], [1.318, 2.417, 15.291], [5.616, 7.74, 22.876], [10.224, 0.678, 18.263], [7.084, 0.741, 24.271], [2.365, 2.732, 19.308], [4.501, 9.49, 23.172], [9.9, 0.656, 20.238], [3.127, 2.491, 24.661], [5.646, 6.488, 19.614], [8.328, 4.229, 22.684], [8.624, 4.269, 20.267], [0.694, 5.992, 24.697], [4.939, 5.361, 15.775], [3.135, 9.491, 24.644], [4.634, 4.763, 18.869], [0.357, 0.742, 22.889], [3.076, 0.752, 22.693], [5.988, 4.15, 17.287], [1.94, 5.688, 19.784], [1.832, 4.235, 24.279], [8.378, 2.49, 24.652], [4.352, 9.722, 20.96], [0.368, 7.739, 22.879], [0.978, 8.046, 19.01], [8.341, 7.74, 22.679], [6.095, 10.155, 19.522], [0.477, 5.97, 18.234], [7.498, 0.755, 14.403], [0.693, 9.486, 24.695], [6.314, 6.517, 17.721], [9.712, 5.973, 21.099], [7.887, 9.22, 13.251], [7.876, 0.527, 19.464], [10.253, 1.77, 13.255], [10.344, 0.232, 15.579], [1.732, 9.6, 11.165], [8.958, 8.994, 17.009], [6.68, 3.132, 13.624], [9.913, 6.152, 16.419], [3.946, 7.16, 16.582], [1.09, 9.465, 17.204], [8.4, 0.456, 17.076], [4.492, 0.748, 18.912], [2.448, 0.696, 17.166], [1.842, 7.465, 16.728], [1.669, 7.902, 13.098], [7.474, 5.121, 16.002], [1.854, 5.472, 14.09], [9.564, 2.502, 20.974], [5.131, 0.961, 13.057], [0.128, 4.56, 15.076], [4.072, 7.12, 13.719], [6.635, 5.869, 14.266], [2.532, 7.78, 20.411]]}, "structure_after_r2SCAN": {"cell_angstrom": [10.5, 10.5, 30.0], "elements": "O Si O O O O Si O O O Si O O O Si O O Si O Si O Si O O O Si O Si Si O Si Si O O O O Si O O O O O Si O O O O O Si Si Si Si O O O O O O O O Si O O Si Si Si O O Si O Si O Hf O O O Hf Hf Hf O O O Hf Hf O O O Hf Hf O O Hf O O O O Hf O O Hf Hf Hf O O O O O O Hf O Hf O O O O O Hf O Hf Hf O Hf O Hf O O O O O O Hf O Hf O O O O O Hf Hf O O O O Gd O O O O O O O Ce Ce Ce O O O O O O O Ce Gd O Ce Ce", "tags": "10101111011001011011101010001011110111000010000100101010010000010110110022222221112212211212111112211222112221112121212121212121221122121211121111111111111111111111111", "positions_angstrom": [[6.604, 2.496, 16.203], [9.276, 6.598, 9.015], [5.376, 9.505, 13.558], [2.996, 5.014, 5.298], [8.937, 1.84, 10.851], [9.934, 9.377, 12.611], [7.493, 2.429, 14.815], [1.591, 0.151, 13.606], [1.563, 6.036, 7.029], [8.98, 6.303, 10.571], [1.028, 9.448, 12.582], [9.256, 2.443, 7.582], [2.486, 1.594, 9.022], [6.36, 2.416, 11.022], [8.118, 1.306, 7.471], [7.071, 10.527, 11.45], [2.974, 6.04, 11.655], [5.619, 5.34, 8.569], [3.832, 0.718, 11.358], [3.264, 9.847, 10.712], [9.86, 4.085, 11.809], [3.418, 9.474, 7.552], [4.743, 4.102, 12.191], [8.483, 7.932, 8.496], [8.921, 3.03, 15.131], [4.455, 5.193, 6.001], [5.246, 6.572, 5.638], [1.819, 4.564, 6.365], [4.96, 8.21, 12.686], [4.248, 5.209, 7.659], [6.301, 3.653, 12.025], [1.766, 2.834, 9.785], [1.397, 4.737, 16.899], [6.24, 10.338, 17.398], [0.328, 7.123, 8.961], [4.094, 8.606, 11.398], [0.65, 1.274, 14.404], [2.925, 3.88, 10.196], [0.644, 3.569, 8.87], [4.739, 2.2, 7.715], [10.146, 8.079, 6.587], [4.772, 8.794, 6.976], [8.846, 5.351, 11.868], [6.522, 4.073, 8.05], [7.016, 1.912, 6.437], [3.622, 9.763, 9.155], [6.17, 6.789, 8.097], [7.292, 4.829, 11.679], [5.922, 2.996, 6.959], [5.887, 7.631, 6.723], [7.459, 1.264, 10.513], [8.675, 8.676, 7.071], [3.812, 9.416, 16.274], [8.685, 10.321, 7.12], [1.053, 2.24, 11.084], [0.257, 4.085, 6.262], [2.465, 3.141, 6.887], [8.905, 5.928, 13.355], [2.119, 8.528, 7.405], [7.323, 1.287, 8.886], [10.026, 3.853, 7.716], [3.101, 0.407, 6.819], [5.366, 3.873, 5.699], [2.529, 6.66, 13.122], [0.922, 7.451, 7.468], [10.112, 2.478, 11.747], [6.374, 7.472, 12.441], [9.201, 5.213, 8.116], [3.86, 4.879, 11.016], [5.103, 5.372, 10.081], [3.167, 1.871, 7.567], [7.318, 8.254, 6.233], [9.732, 2.734, 22.976], [8.377, 9.738, 24.437], [3.126, 6.234, 24.447], [8.376, 6.233, 24.438], [9.744, 6.233, 22.97], [7.075, 4.481, 24.076], [9.744, 9.735, 22.968], [6.681, 8.53, 19.779], [7.187, 4.002, 18.728], [4.024, 7.93, 18.755], [1.83, 7.983, 24.077], [7.082, 7.984, 24.068], [9.916, 4.646, 18.752], [8.318, 0.998, 22.486], [5.927, 2.736, 24.505], [2.242, 2.957, 17.135], [8.532, 7.779, 20.404], [3.068, 4.476, 22.496], [1.43, 0.31, 20.133], [1.822, 0.986, 24.084], [9.059, 7.215, 18.564], [9.533, 9.547, 20.842], [7.218, 6.108, 20.458], [4.234, 2.817, 20.914], [8.158, 7.192, 16.762], [0.674, 2.734, 24.506], [5.597, 4.481, 22.692], [4.487, 0.798, 16.712], [3.295, 4.496, 20.194], [4.492, 6.234, 22.974], [0.348, 4.481, 22.693], [5.936, 6.239, 24.496], [4.173, 2.995, 16.943], [7.3, 7.792, 14.976], [3.081, 7.986, 22.492], [5.596, 0.988, 22.692], [4.48, 2.735, 22.983], [4.322, 1.378, 14.784], [3.177, 1.181, 20.322], [4.203, 6.291, 20.899], [5.938, 9.732, 24.498], [1.306, 2.558, 15.177], [5.607, 7.986, 22.68], [10.217, 0.764, 18.136], [7.075, 0.987, 24.075], [2.336, 2.958, 19.184], [4.492, 9.736, 22.976], [9.913, 0.861, 20.107], [3.118, 2.737, 24.465], [5.625, 6.721, 19.479], [8.319, 4.475, 22.488], [8.58, 4.481, 20.142], [0.685, 6.237, 24.5], [4.925, 5.503, 15.684], [3.126, 9.737, 24.448], [4.603, 5.001, 18.722], [0.348, 0.988, 22.693], [3.067, 0.998, 22.497], [5.94, 4.296, 17.213], [1.921, 5.927, 19.607], [1.824, 4.481, 24.083], [8.369, 2.736, 24.456], [4.341, 9.958, 20.797], [0.359, 7.985, 22.683], [0.948, 8.284, 18.827], [8.332, 7.986, 22.483], [6.073, 10.373, 19.412], [0.436, 6.162, 18.102], [7.44, 0.844, 14.384], [0.684, 9.731, 24.499], [6.276, 6.729, 17.587], [9.693, 6.218, 20.91], [7.881, 9.319, 13.27], [7.868, 0.716, 19.322], [10.184, 1.849, 13.206], [10.359, 0.348, 15.483], [1.692, 9.71, 11.096], [8.889, 9.149, 16.774], [6.641, 3.201, 13.572], [9.889, 6.37, 16.284], [3.95, 7.348, 16.489], [1.095, 9.619, 17.008], [8.37, 0.624, 16.997], [4.482, 0.969, 18.785], [2.416, 0.902, 17.091], [1.848, 7.564, 16.612], [1.675, 8.023, 13.039], [7.46, 5.232, 15.942], [1.83, 5.567, 14.004], [9.558, 2.726, 20.796], [5.07, 1.04, 13.006], [0.044, 4.706, 14.982], [4.05, 7.206, 13.672], [6.577, 5.94, 14.2], [2.486, 8.019, 20.266]]}, "run_times": ["melt and quench of 2 cells with the learned potential PET-MAD, 64 runs (167 atoms): 2,707 to 6,148 s each on 4 vCPUs (AMD EPYC, Intel Xeon).", "r²SCAN relaxation in VASP, 127 runs (167 atoms): 1,610 to 22,745 s each on 16 vCPUs (AMD EPYC, Intel Xeon).", "HSE06 single point in VASP, 4 runs (167 atoms): 1,684 to 2,945 s each on 16 vCPUs (AMD EPYC, Intel Xeon).", "r²SCAN relaxation in VASP, with no result as it passed its time limit: 24,004 s on 16 vCPUs (Intel Xeon)."]}